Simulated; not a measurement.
{"property": "adsorption energy", "adsorbate": "AlMe2Cl", "adsorbate_name": "chlorodimethylaluminium", "adsorbate_formula": "C2H6AlCl", "surface": "bare monoclinic HfO₂(001)", "series": ["Adsorption of the methylaluminium chlorides on bare monoclinic HfO₂(001), changing the number of Cl", "Adsorption of compounds of Al on bare monoclinic HfO₂(001), changing the ligands", "Adsorption of AlMe2Cl on bare HfO₂, changing its form and face", "Adsorption of AlMe2Cl on monoclinic HfO₂(001), changing how the surface is ended"], "definition": "The energy of the slab with one adsorbate, less those of the relaxed clean slab and the free adsorbate, so that a negative one means binding. It has no zero-point, thermal or spin–orbit term.", "method": "Plane-wave PAW DFT, with a dipole correction and Gaussian smearing of 0.01 eV, extrapolated to none. r²SCAN+rVV10 relaxed the slabs at a cutoff of 570 eV with the Γ point. rev-vdW-DF2, RPBE-D3, HSE06-D3 and ωB97M-V are self-consistent single points on those structures, at 510 eV (570 for ωB97M-V). D3 is the dftd3 library's, with zero damping for RPBE and Becke–Johnson damping for HSE06. The free adsorbate is in a box, at Γ, relaxed from a conformer that the learned potential OrbMol chose. The DFT code's cutoffs are the middle of a smooth edge, and its single points have its search for lower electronic states. The slab's runs have no spin, and that with the adsorbate was tested for a magnetic state.", "slab": "The slab was cut from the bulk crystal, with 4 trilayers, of which the lowest is held. Its back is bare and relaxed. Its cell has 64 O and 32 Hf, and one adsorbate on one side, which is 0.95 per nm².", "search": "The learned potential PET-MAD with D3 and another learned potential proposed poses from 240 starts and 48 further moves. DFT took a few steps in 10 trials, and went on to relax 4. The search was for the whole molecule, and didn't look for its reactions, whose products may lie much lower. Starts were put in contact, so a barrier may lie between the gas and a structure here.", "known_errors": "Against 25 measured energies of small molecules on bare MgO, TiO₂ and ZnO, r²SCAN+rVV10 passed our check. It missed them by 0.12 eV on average (20% of their mean), always binding too strongly, and changes between like cases by 0.08 eV (23%). The other methods' errors in the energies were 9% in rev-vdW-DF2, 17% in RPBE-D3, 24% in HSE06-D3 and 19% in ωB97M-V. None of those adsorbates had Al or Cl, so this case counts as unchecked. In 76 adsorptions of molecules on silicon and, less often, its oxide and nitride, mostly weak ones, the mean differences from our values corrected to CCSD(T) were 8% (0.05 eV) for r²SCAN+rVV10, 10% for rev-vdW-DF2, 12% for ωB97M-V, 15% for RPBE-D3 and 17% for HSE06-D3. In 70 random cases, two searches that were at least as thorough as this one differed by over 0.05 eV in five (by up to 1.2 eV, or about 50%), and in a sixth only one of them found a minimum with the molecule whole. So a lower structure is missed in a few per cent or more. In 25 cases, 1.3 to 2 times the area moved the energy by 0.02 eV on average (1%), and 0.19 at most. In 27 cases on nine crystalline faces, a slab half as thick again moved it by 0.01 eV on average (1%) and 0.08 at most, but on rutile TiO₂(110) the thickness moved it by up to 0.3 eV (12%).", "notes": ["The energies count from a single molecule, but its vapour can be largely dimers or larger clusters, from which it would bind less strongly.", "The energies here count from a higher, metastable form."], "adsorption_energy_eV": {"r²SCAN+rVV10": -3.39, "rev-vdW-DF2": -2.9, "RPBE-D3": -2.68, "HSE06-D3": -3.56, "ωB97M-V": -3.39}, "agreement": "The 5 functionals agree on the sign. They span 0.88 eV, or 26% of r²SCAN+rVV10's value.", "the_same_from_half_of_[AlMe2Cl]2_eV": {"r²SCAN+rVV10": -2.67, "rev-vdW-DF2": -2.26, "RPBE-D3": -2.11, "HSE06-D3": -2.85, "ωB97M-V": -2.7}, "in_r²SCAN+rVV10": {"geometry": {"about": "A bond here is a distance within 0.4 Å of the sum of two covalent radii, or 0.3 Å with H.", "binding": "Its Cl is bonded to 1 Hf of the surface; its Al is bonded to 1 O of the surface. Within the slab 1 Hf–O bond opened and 1 Hf–O bond formed.", "bonds_to_the_surface": {"adsorbate Cl (which had bonds to 1 Al) to surface Hf (which had bonds to 5 O)": {"ang": [2.46], "bond_index_ICOBI": [0.66]}, "adsorbate Al (which had bonds to 2 C and 1 Cl) to surface O (which had bonds to 2 Hf)": {"ang": [1.79], "bond_index_ICOBI": [0.57]}}, "height_of_its_lowest_Cl_over_the_outermost_O_ang": 1.34, "its_most_changed_bonds_free_and_adsorbed_ang": {"Al–Cl": [[2.112, 2.432]], "Al–C": [[1.937, 1.953], [1.937, 1.938]]}, "angles_free_and_adsorbed_deg": {"at its bonded Al": [[116.4, 116.5, 127.1], [94.3, 106.8, 125.2]]}, "largest_move_in_the_slab_but_for_H_ang": {"O": 1.94}, "shortest_distance_to_its_periodic_images_ang": 5.59}, "parts_of_the_energy_eV": {"straining_the_slab": 0.89, "straining_the_adsorbate": 1.24, "between_its_periodic_images_without_the_slab": -0.03, "joining_the_two_in_those_shapes": -5.49}, "rVV10's_term_within_the_whole_eV": -0.39, "bader_charges_e": {"net_on_the_adsorbate's_atoms": 0.14, "at_its_closest_bonds_before_and_after": {"adsorbate Cl (which had bonds to 1 Al)": [-0.85, -0.76], "surface Hf (which had bonds to 5 O)": [2.65, 2.6], "adsorbate Al (which had bonds to 2 C and 1 Cl)": [2.36, 2.42], "surface O (which had bonds to 2 Hf)": [-1.32, -1.5]}}, "dipole_of_the_free_adsorbate_debye": 2.09, "shift_of_the_vacuum_level_on_adsorption_eV": 0.29, "other_relaxed_structures": [{"binding": "Its Al is bonded to 1 O of the surface; 1 of its C is bonded to 1 Hf of the surface; its Cl is bonded to 2 Hf of the surface; 1 of its H is bonded to 1 Hf of the surface. Within the slab 1 Hf–O bond opened and 1 Hf–O bond formed.", "closest_bonds": ["adsorbate Al (which had bonds to 2 C and 1 Cl) to surface O (which had bonds to 2 Hf), 1.77 Å", "adsorbate C (which had bonds to 1 Al and 3 H) to surface Hf (which had bonds to 5 O), 2.48 Å"], "energy_from_the_same_zero_eV": -3.06}], "structure": {"about": "In Å, from the slab's nearest atom, with z along the outward normal.", "cell_ang": [[10.179, 0.0, 0.0], [0.0, 10.368, 0.0], [0.0, 0.0, 31.0]], "adsorbate": ["Al -0.64 -0.09 1.68", "C 0.08 1.25 2.88", "H -0.34 1.16 3.88", "H -0.09 2.26 2.52", "H 1.17 1.13 2.99", "C -1.14 -1.91 2.18", "H -0.27 -2.52 2.47", "H -1.66 -2.48 1.41", "H -1.82 -1.87 3.04", "Cl -2.92 0.58 1.17"], "nearest_atoms_of_the_slab": ["O 0.00 0.00 0.00", "Hf -3.73 1.62 -0.92", "O 0.40 2.82 -0.10", "O 0.61 -2.90 -0.15", "O -2.13 -2.39 -1.58", "O -2.00 -5.04 -0.34", "Hf -0.30 -1.54 -1.29", "O -4.89 2.83 -0.02", "Hf -3.45 -3.75 -0.98", "O -4.73 -2.54 -0.09", "O -4.24 -0.06 -1.99", "O -2.27 2.68 -1.65", "Hf 1.47 1.30 -0.92"]}}, "orbital_levels_from_the_vacuum_eV": {"about": "A thin slab's edges differ from a thick crystal's, and may be those of either face. An empty level within 1.2 eV of the vacuum is left out.", "r²SCAN+rVV10": {"clean_slab_over_the_whole_zone": {"highest_filled": -7.39, "lowest_empty": -3.16}, "free_adsorbate": {"highest_filled": -6.88}, "with_the_adsorbate_on_the_mesh": {"highest_filled": -6.85, "lowest_empty": -3.44, "shares_of_those_on_the_adsorbate": [0.96, 0.0]}}, "HSE06": {"clean_slab_over_the_whole_zone": {"highest_filled": -8.09, "lowest_empty": -2.76}, "free_adsorbate": {"highest_filled": -7.51}, "with_the_adsorbate_on_the_mesh": {"highest_filled": -7.45, "lowest_empty": -3.08, "shares_of_those_on_the_adsorbate": [0.96, 0.0]}}}, "runs_below": "They are those on the slab with its adsorbate, and any that ran out of memory. The references' had like inputs, and are left out with their warnings. The first steps were stopped after six on purpose, which the DFT code can call a failure.", "run_times": ["relaxations with a learned potential, and not DFT (106 atoms): 45 s on one shared H100.", "search for poses with the learned potential PET-MAD-S 1.6.0 and D3 (106 atoms): 970 s on 16 vCPUs (AMD EPYC).", "r²SCAN+rVV10 first steps from several poses in the DFT code, 3 runs (106 atoms): 292 to 580 s each on 8 vCPUs (AMD EPYC, Intel Xeon).", "r²SCAN+rVV10 relaxation, 4 runs (106 atoms): 76 to 485 s each on 8 vCPUs (AMD EPYC, Intel Xeon).", "r²SCAN+rVV10 single point, 2 runs (106 atoms): 296 to 369 s each on 8 vCPUs (AMD EPYC).", "rev-vdW-DF2 and RPBE single points (106 atoms): 59 s on 8 vCPUs (AMD EPYC).", "HSE06 single point (106 atoms): 18 s on one H200.", "ωB97M-V single point (106 atoms): 25 s on one H200.", "run in the DFT code that needed more memory: 62 s on 8 vCPUs (AMD EPYC)."]}